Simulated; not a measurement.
{"formula": "LiBaBi", "space_group": "P6_3/mmc", "property": "lattice thermal conductivity", "of": {"temperature_K": 300}, "method": {"name": "the phonons' Boltzmann equation with three-phonon, four-phonon and isotope scattering, and wave-like tunnelling between branches, on forces from r²SCAN+rVV10", "program": "The DFT code, phono3py 4.13 and FourPhonon 1.3, with our own scripts for the force constants", "known_error": "In our test of r²SCAN near 300 K on 44 crystals that are bonded in three dimensions, it lay typically 13% above single crystals' measured values and 50% above polycrystals', and one in ten was off by a factor of 2."}, "notes": ["The crystal is taken as perfectly ordered, and any mixing of its elements on one kind of site, as in a solid solution, would usually lower the conductivity, and greatly if their masses differ widely.", "The conductivity is a mean over directions, for the perfect lattice as it is at 0 K, whether or not that survives to this temperature.", "The force constants were fitted to the forces in 92 randomly displaced supercells, with Born charges found by perturbation theory with r²SCAN.", "The strongest bonds set the cubic forces' share, which says little of a loosely held atom.", "The carriers' medians are weighted by the heat that each mode carries, and that of the free path needn't be the product of the other two. These medians follow whichever modes still carry the heat, so more scattering can raise them.", "Branches are counted from the lowest at each wavevector.", "The phonons' mesh has 2,025 wavevectors, and a listed mode's share of the heat is that of all its equivalent wavevectors together. The modes nearest Γ also stand for the longer waves that the mesh misses, so their shares, and those of the lowest frequencies, depend on the mesh. The four-phonon rates are sampled at random, so the lifetime and share of a mode that is scattered mostly that way can be far off.", "Tunnelling between branches is in the conductivity, and is left out of the shares of the heat and of the medians.", "The grains' walls are taken to scatter every phonon. The values by axis within one grain include tunnelling.", "Wavevectors q are in the reciprocal axes of the conventional cell.", "The vibrations are calculated without spin–orbit coupling, which can shift them with such heavy atoms.", "The remaining notes are on the crystal's structure and ground state.", "The ground state's two gaps alone don't show whether spin–orbit coupling has inverted the bands.", "Without spin–orbit coupling, the gap in r²SCAN+rVV10 of a compound of Pb, Bi or Po can be far wider than the real one, as it is in PbTe and Bi₂Te₃.", "With spin–orbit coupling a gap in r²SCAN+rVV10 is usually too narrow, unless the bands are inverted, so it needn't be nearer the real one than the gap without."], "structure": {"cell": {"a": 4.991, "c": 9.181}, "sites": [["Li", "2c", "1/3", "2/3", 0.25], ["Ba", "2a", 0, 0, 0], ["Bi", "2d", "1/3", "2/3", 0.75]], "relaxed_in": "r²SCAN+rVV10", "starting_structure": "a calculated one from the Open Quantum Materials Database"}, "values": {"conductivity_W_per_m_K": 3.2, "conductivity_by_axis_W_per_m_K": {"a": 3.4, "b": 3.4, "c": 2.7}, "isotopically_pure_conductivity_W_per_m_K": 3.2, "conductivity_in_100_nm_grains_W_per_m_K": 2.3, "conductivity_by_axis_within_one_100_nm_grain_W_per_m_K": {"a": 2.4, "b": 2.4, "c": 2.0}, "frequency_below_which_heat_is_carried_in_100_nm_grains_cm-1": {"50%": 49, "90%": 73}, "percent_of_heat_by_the_lowest_three_branches_in_100_nm_grains": 59, "lattice_thermal_diffusivity_mm2_per_s": 2.7, "isochoric_heat_capacity_MJ_per_m3_K": 1.19, "heat_carriers": {"median_free_path_nm": 33, "median_speed_km_per_s": 1.5, "median_lifetime_ps": 20, "percent_of_heat_capacity_that_carries_half_the_heat": 3.9}, "frequency_below_which_heat_is_carried_cm-1": {"50%": 46, "90%": 70}, "percent_of_heat_by_frequency_cm-1": {"0 to 20": 12, "20 to 30": 10, "30 to 40": 14, "40 to 50": 20, "50 to 60": 22, "60 to 70": 11, "70 to 80": 5, "over 80": 4}, "percent_of_heat_by_branch": {"1": 15, "2": 14, "3": 35, "4": 12, "5": 8, "6": 4, "7 to 18": 11}, "modes_that_carry_the_most_heat": [{"branch": 3, "at": "q = (1/15, 0, 0)", "equivalent_wavevectors": 6, "frequency_cm-1": 17, "speed_km_per_s": 3.3, "lifetime_ps": 84, "percent_of_heat": 3.5}, {"branch": 3, "at": "q = (0, 0, 1/9)", "equivalent_wavevectors": 2, "frequency_cm-1": 11, "speed_km_per_s": 2.7, "lifetime_ps": 250, "percent_of_heat": 1.9}, {"branch": 1, "at": "q = (1/15, 0, 1/9)", "equivalent_wavevectors": 12, "frequency_cm-1": 11, "speed_km_per_s": 1.7, "lifetime_ps": 78, "percent_of_heat": 1.5}, {"branch": 3, "at": "q = (1/15, 0, 1/9)", "equivalent_wavevectors": 12, "frequency_cm-1": 21, "speed_km_per_s": 3.1, "lifetime_ps": 24, "percent_of_heat": 1.4}, {"branch": 3, "at": "q = (2/15, 1/15, 1/9)", "equivalent_wavevectors": 24, "frequency_cm-1": 44, "speed_km_per_s": 2.6, "lifetime_ps": 23, "percent_of_heat": 1.4}, {"branch": 3, "at": "q = (2/15, 1/15, 0)", "equivalent_wavevectors": 12, "frequency_cm-1": 43, "speed_km_per_s": 2.8, "lifetime_ps": 35, "percent_of_heat": 1.3}, {"branch": 3, "at": "q = (1/15, 1/15, 0)", "equivalent_wavevectors": 6, "frequency_cm-1": 29, "speed_km_per_s": 3.1, "lifetime_ps": 43, "percent_of_heat": 1.1}, {"branch": 4, "at": "q = (1/5, 1/15, 0)", "equivalent_wavevectors": 12, "frequency_cm-1": 56, "speed_km_per_s": 2.4, "lifetime_ps": 42, "percent_of_heat": 1.1}], "heat_capacity_weighted_anharmonic_linewidth_percent_of_frequency": 0.9, "cubic_forces_at_classical_thermal_displacements_percent_of_harmonic": 18, "four_phonon_percent_of_heat_carrying_phonons_scattering": 27, "tunnelling_percent_of_conductivity": 1}, "ground_state": {"method": "r²SCAN+rVV10", "program": "dft", "energy_above_hull_meV_per_atom": 0, "magnetic_order": "none"}, "notes_on_the_results": {"notes": ["The conductivity would be 55% higher without four-phonon scattering, and 1% lower in the relaxation-time approximation. The rise without four-phonon scattering is more than those collisions' share suggests, partly since it rests on modes with little other scattering, which are sampled coarsely.", "Our own correction for the longest sound waves, which phono3py's mesh samples poorly, gives 5% of the conductivity.", "By the fitted force constants, the lowest optical mode at Γ is 57 cm⁻¹, moving the atoms mostly perpendicular to c, with 98% of its kinetic energy on Bi; and the lowest mode of the waves that double the cell, at M, is 26 cm⁻¹, with 61% of its kinetic energy on Bi and 34% on Ba. Under 40 cm⁻¹ the fit can be off by tens of cm⁻¹, and can hide a weak instability. A mode can be low because its atoms are heavy, so these shares needn't show which atom is held most loosely.", "A separate calculation of its harmonic spectrum, by frozen waves, found no imaginary mode at its own wavevectors."]}, "run_times": {"this_property": ["Drawing of randomly displaced supercells: 1 s on 4 vCPUs (Intel Xeon).", "r²SCAN+rVV10 single point, 52 runs: from 7 s (30 atoms, 2×2×2 k-mesh) to 24 s (30 atoms, 8 k-points) on 16 vCPUs (Intel Xeon), summing to 12 min.", "r²SCAN+rVV10 single point, 44 runs: from 13 s (18 atoms, 2×2×2 k-mesh) to 56 s (24 atoms, 2×2×2 k-mesh) on 4 vCPUs (Intel Xeon), summing to 21 min.", "r²SCAN DFPT permittivity and Born charges with their ground state (6 atoms, 196 k-points, 726-point k-mesh for the density and further k-points of its own for the field's response): 36 s on 16 vCPUs (Intel Xeon).", "phono3py and FourPhonon, phonon Boltzmann transport with three-phonon scattering and randomly sampled four-phonon processes, after a fit of force constants to given forces (6 atoms, 2,025 three-phonon q-points): 2.4 min on 16 vCPUs (AMD EPYC).", "Together these used 5.4 vCPU-hours."]}}